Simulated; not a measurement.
{"formula": "Li2Tl2IrO6", "space_group": "C2/m", "property": "orbital make-up of the electronic states", "method": {"name": "r²SCAN, with Löwdin's projections of the states", "program": "our DFT code", "known_error": "In our tests on 61 crystals, our DFT code and VASP agreed within 0.05 eV on a centre and 1 point on a share nine times in ten, but another choice of orbitals often changes a share by 10 to 60% of itself, and typically moves a centre by 0.1 eV, or by 0.3 for an early metal's d and 0.7 for a metal's p."}, "notes": ["Our DFT code projects the states on free atoms' orbitals, made orthogonal by Löwdin's method, and our own script averages over energy, so counts and shares are approximate.", "A shell's centre is the mean energy of the middle 80% of its filled states, over all its element's atoms, and its marks are the means around their 10% and 90% points. Its count includes its share of the bonds, so a formally empty shell has one too.", "What a shell has below the lowest energy that is counted, as in the 2s bands of N, O and F, is left out, so its count can be short.", "Energies are from the Fermi level, and states are counted down to −12 eV, or −17 for Tl 6s. A shell may have gaps between its marks, so its centre is a mean and needn't be a level. Weight in a distant band can pull a mark far out, and the centre too.", "Densities of states are of both spins, and are converged to about 5%, except beside narrow peaks and in dips. Those at the Fermi level are averaged over about 0.1 eV, so beside a steep edge they take in its tail.", "The rest of the states lies in shells that aren't named, such as most elements' outer s, or in no orbital, as between the atoms. Most metals' empty p shells aren't projected on, so their neighbours' counts and shares take in part of that weight.", "These states are calculated without spin–orbit coupling, which would split Ir 5d and Tl 6p.", "The remaining notes are on the crystal's structure and ground state.", "Without a U, r²SCAN can turn an insulating oxide or halide with moments into a metal.", "The magnetic orders were compared without spin–orbit coupling, which is strong on Ir, and can change which is lowest.", "r²SCAN can give a metal moments that are too large, or that the real one lacks, and can choose the wrong order."], "caution": "The crystal's structure or ground state is in some doubt; see the notes after the results.", "values": {"filled_shells": {"Tl 6s": {"electrons_per_atom": 1.0, "centre_eV": -5.37, "lower_mark_eV": -7.5, "upper_mark_eV": -1.2}, "Tl 6p": {"electrons_per_atom": 0.7, "centre_eV": -4.46, "lower_mark_eV": -6.9, "upper_mark_eV": -1.4}, "Ir 5d": {"electrons_per_atom": 6.5, "centre_eV": -4.05, "lower_mark_eV": -6.9, "upper_mark_eV": -0.5}, "O 2p": {"electrons_per_atom": 4.9, "centre_eV": -3.76, "lower_mark_eV": -6.6, "upper_mark_eV": -1.8}}, "states_at_the_fermi_level_per_eV_per_atom": 0.24, "mean_states_per_eV_per_atom_in_ranges_from_the_fermi_level": {"−1.5 to 0 eV": 0.25, "−0.3 to 0 eV": 0.15, "0 to 0.3 eV": 0.3, "0 to 1.5 eV": 0.12}, "shares_at_the_fermi_level_percent": {"Ir 5d": 57, "O 2p": 35, "Tl 6p": 4, "Tl 6s": 1, "the rest": 2}, "states_at_the_fermi_level_per_eV_per_atom_of_its_element": {"Tl 6s": 0.017, "Tl 6p": 0.057, "Ir 5d": 1.52, "O 2p": 0.15}}, "structure": {"cell": {"a": 5.807, "b": 10.039, "c": 5.071, "beta": 104.67}, "sites": [["Li", "4g", 0, 0.1241, 0], ["Tl", "4h", 0, 0.3363, 0.5], ["Ir", "2c", 0, 0, 0.5], ["O", "4i", 0.2271, 0, 0.2725], ["O", "8j", 0.1856, 0.1445, 0.7187]], "relaxed_in": "r²SCAN", "starting_structure": "a calculated one from the Alexandria database"}, "ground_state": {"method": "r²SCAN", "program": "our DFT code", "energy_above_hull_meV_per_atom": 66, "magnetic_order": "ferromagnetic", "kind_of_order_is_decided_in_this_method": false}, "notes_on_the_results": {"notes": ["Within 1.5 eV of the Fermi level the density of states, per eV and atom and averaged over about 0.1 eV, is highest (0.55) at −0.50 eV. It stays above half of that from −0.62 to −0.33 eV. Unaveraged, it is under 0.002, as in a gap or a very light band, from about +0.32 to +0.62 eV.", "The remaining notes are on the crystal's structure and ground state.", "The magnetic order is undecided, since the lowest states are too close to rank with confidence.", "The ground state's Fermi level lies about 0.3 eV below a gap of about 0.3 eV, with 1 hole between them for every 11 atoms."]}, "run_times": {"this_property": ["Our DFT code, r²SCAN single point with density of states (11 atoms, 7×7×7 k-mesh, 14×14×14 k-mesh for the density of states, spin-polarised): 77 s on 16 vCPUs (Intel Xeon)."]}}